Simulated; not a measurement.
{"formula": "YInWO6", "space_group": "P4_2nm", "property": "electronic permittivity and Born charges", "method": {"name": "HSE06 perturbation theory, with the ions held, on the structure from r²SCAN", "program": "dft", "known_error": "In our tests of HSE06 on 19 crystals without moments, the electronic permittivity was typically 2% from the measured one, and at worst 35% too low."}, "notes": ["The indices and the reflectance, at normal incidence, hold well below the gap and above the vibrations, and the polarisability is by Clausius and Mossotti's relation. A single permittivity is a mean over directions, and the single index and the reflectance follow from the mean electronic permittivity. The principal indices are listed lowest first, and the birefringence is their spread.", "Tensors have x along a and y in the plane of a and b, and a Born tensor is that of the atom at its site's listed position, with a row for each direction of the field. An element's sites are numbered in the structure's order.", "The structure's stability wasn't tested in HSE06.", "The values leave out spin–orbit coupling.", "The remaining notes are on the crystal's structure and ground state.", "The gap in r²SCAN is typically 20 to 30% too narrow, by our tests."], "structure": {"cell": {"a": 4.895, "c": 9.72}, "sites": [["Y", "2a", 0, 0, 0], ["In", "2a", 0, 0, 0.3306], ["W", "2a", 0, 0, 0.6669], ["O", "4c", 0.1806, 0.1806, 0.514], ["O", "4c", 0.1905, 0.1905, 0.8077], ["O", "4c", 0.2213, 0.2213, 0.1706]], "relaxed_in": "r²SCAN", "starting_structure": "a calculated one from the Alexandria database"}, "values": {"electronic_permittivity": 4.37, "refractive_index": 2.09, "principal_refractive_indices": [2.062, 2.062, 2.144], "birefringence": 0.082, "reflectance_below_the_gap": 0.124, "electronic_polarisability_Å3_per_formula_unit": 14.7, "electronic_permittivity_tensor": [[4.25, 0, 0], [0, 4.25, 0], [0, 0, 4.6]], "born_charges_e": [{"site": "Y", "mean": 4.21, "tensor": [[4.09, -0.48, 0], [-0.48, 4.09, 0], [0, 0, 4.46]]}, {"site": "In", "mean": 3.92, "tensor": [[3.78, -0.31, 0], [-0.31, 3.78, 0], [0, 0, 4.19]]}, {"site": "W", "mean": 7.89, "tensor": [[7.7, -0.77, 0], [-0.77, 7.7, 0], [0, 0, 8.27]]}, {"site": "O1", "mean": -2.69, "tensor": [[-2.39, -1.03, 0.89], [-1.03, -2.39, 0.89], [0.71, 0.71, -3.29]]}, {"site": "O2", "mean": -2.6, "tensor": [[-2.25, -0.97, -0.8], [-0.97, -2.25, -0.8], [-0.77, -0.77, -3.29]]}, {"site": "O3", "mean": -2.72, "tensor": [[-3.14, -1.86, -0.01], [-1.86, -3.14, -0.01], [-0.1, -0.1, -1.88]]}]}, "ground_state": {"method": "r²SCAN", "program": "dft", "energy_above_hull_meV_per_atom": 68, "magnetic_order": "none"}, "run_times": {"this_property": ["HSE06 single point (18 atoms, 18 k-points): 10 s on 16 vCPUs (AMD EPYC).", "HSE06 DFPT permittivity and Born charges with their ground state (18 atoms, 18 k-points, further k-points of its own for the field's response): 57 s on 16 vCPUs (Intel Xeon).", "Together these used 18 vCPU-minutes."]}}